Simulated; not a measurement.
{"formula": "Pd5BiSe2", "space_group": "I4/mmm", "property": "electric field gradients and quadrupole couplings", "method": {"name": "r²SCAN+rVV10", "program": "dft", "known_error": "In our tests on 74 crystals, 83 quadrupole couplings of various elements lay typically 10% from the measured ones, and within 25% four times in five, though small ones can be far off."}, "notes": ["The gradients are for atoms at rest. Vzz is the tensor's principal value of largest size. A coupling is the size of eQVzz/h, for the isotope's tabulated quadrupole moment Q (Stone, IAEA, INDC(NDS)-0833, 2021, and for Bi arXiv:2503.19488). A site's number counts its element's sites in the structure's order. The gradients are calculated with harder PAW data than usual, which can change the gradients at elements other than Bi by about a tenth.", "Spin–orbit coupling is left out, which can move the gradients at and beside Bi. In our tests it moved some heavy elements' by next to nothing, and Bi's in Bi₂Se₃ by over half."], "caution": "Some of these results are doubtful; see the notes after them.", "values": {"sites": {"Pd1": {"Vzz_1e21_V_per_m2": null}, "Pd2": {"Vzz_1e21_V_per_m2": null}, "Bi": {"Vzz_1e21_V_per_m2": 8.17, "asymmetry": 0.0, "Vzz_axis": "along c", "isotope": "209Bi", "quadrupole_coupling_size_MHz": 83.3, "highest_NQR_line_MHz": 13.9}, "Se": {"Vzz_1e21_V_per_m2": 5.14, "asymmetry": 0.0}}}, "structure": {"cell": {"a": 4.156, "c": 17.488}, "sites": [["Pd", "2a", 0, 0, 0], ["Pd", "8g", 0, 0.5, 0.1131], ["Bi", "2b", 0, 0, 0.5], ["Se", "4e", 0, 0, 0.1898]], "relaxed_in": "r²SCAN+rVV10", "starting_structure": "a calculated one from the Alexandria database"}, "ground_state": {"method": "r²SCAN+rVV10", "program": "dft", "energy_above_hull_meV_per_atom": 49, "magnetic_order": "none"}, "notes_on_the_results": {"notes": ["In 10²¹ V/m², Vzz comes out as −2.93 (asymmetry 0.00) at Pd1 and +5.05 (asymmetry 0.70) at Pd2. That isn't given as a value, since it's what is left of large parts that cancel, on which our codes have disagreed.", "By Löwdin's projections, Bi's p orbital along the axis of Vzz holds 1.00 electrons, and the two across it 1.04 each on average. These counts move charge from anions to cations, so they compare only between sites with like neighbours, and to about 0.03 electron. In our tests an imbalance of under 0.2 electron followed the gradient poorly.", "At Se, a coarser mesh of k-points may change the gradient by up to a quarter, or by 0.04 × 10²¹ V/m² where it is small."]}, "run_times": {"this_property": ["r²SCAN+rVV10 single point with electric field gradients, 2 runs (8 atoms, 800 eV cutoff): 22 s (1,125 k-points) and 28 s (2,700 k-points) on 16 vCPUs (AMD EPYC).", "r²SCAN+rVV10 single point (8 atoms, 576 k-points): 22 s on 4 vCPUs (AMD EPYC).", "Together these used 15 vCPU-minutes."]}}